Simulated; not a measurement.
{"formula": "Rh4SnAs3", "space_group": "Pm", "property": "optical response and colour of a metal", "method": {"name": "r²SCAN", "program": "dft", "known_error": "In our tests on 21 metals, its reflectance near 633 nm missed the measured one by 4 percentage points in the median, but by 19 to 28 in copper, TiN and AuAl₂, and in an earlier test by 38 in VN."}, "notes": ["The spectrum is that of independent particles, without local fields or spin–orbit coupling. The free electrons' damping isn't calculated, but taken as 0.1 eV. The transitions between bands are smeared by 0.1 eV, and their lifetimes, which would smooth peaks and dips, are left out.", "A reflectance is a flat surface's at normal incidence, and the colour is that of its mirror reflection in daylight. They and ε are means over polarisations. The film is free-standing and has that mean ε, and the sunlight is AM1.5G. The sphere is far smaller than the wavelength, and a value for a range is a mean over photon energy.", "The lowest plasmon is taken as the first energy at which ε₁ rises through zero with an ε₂ under 2, or under 5 if that zero is sharp. The strongest peak of energy loss can lie far higher. Over 8 eV ε₁ often grazes zero, so the plasmon can be many eV wide, and another zero could have counted. Its energy hasn't been tested against measurement."], "structure": {"cell": {"a": 5.711, "b": 3.66, "c": 6.226, "beta": 90.17}, "sites": [["Rh", "1a", 0, 0, 0], ["Rh", "1a", 0.4894, 0, 0.9103], ["Rh", "1b", 0.0038, 0.5, 0.3709], ["Rh", "1b", 0.48, 0.5, 0.4985], ["Sn", "1a", 0.8023, 0, 0.6063], ["As", "1a", 0.3007, 0, 0.2813], ["As", "1b", 0.1897, 0.5, 0.7811], ["As", "1b", 0.6961, 0.5, 0.1081]], "relaxed_in": "r²SCAN", "starting_structure": "a calculated one from the Open Quantum Materials Database"}, "values": {"unscreened_plasma_energy_of_free_electrons_eV": 2.81, "least_unscreened_plasma_energy_over_polarisations_eV": 2.22, "polarisation_of_plasmon_and_onset": "in the direction in which the crystal conducts best", "lowest_plasmon_eV": 20.12, "interband_onset_eV": null, "reflectance_percent": {"450 nm": 48, "550 nm": 51, "633 nm": 52, "650 nm": 52}, "permittivity_at_633_nm": {"ε1": 7.9, "ε2": 22}, "interband_ε2": {"0.5 eV": 29, "0.75 eV": 22, "1 eV": 24, "1.25 eV": 24, "1.5 eV": 21, "2 eV": 22, "3 eV": 15, "5 eV": 13}, "colour_CIELAB": {"L*": 76, "a*": 0, "b*": 3, "C*": 3}, "sunlight_absorbed_by_an_opaque_piece_percent": 49, "daylight_through_a_10_nm_film_percent": 22, "width_of_hyperbolic_range_eV": 0.0, "absorption_of_a_small_sphere_in_water_um2_per_um3": {"400 to 700 nm": 12, "700 to 1350 nm": 4.0}, "mean_interband_ε2_from_800_to_2500_nm": 23}, "ground_state": {"method": "r²SCAN", "program": "dft", "energy_above_hull_meV_per_atom": 32, "magnetic_order": "none"}, "notes_on_the_results": {"notes": ["The free electrons' plasma energy is 2.81 eV (3.3 along b, 2.8 nearly perpendicular to the ab plane and 2.2 at 6° from a). The plasmon is given for light polarised in the direction in which the crystal conducts best. That polarisation's ε₁ first rises through zero at 0.76 eV, but with an ε₂ of 34 that is too damped to count as a plasmon. The lowest zero that is sharp, or has little loss, is the plasmon at 20.12 eV.", "For light polarised in the direction in which the crystal conducts best, the ε₂ of the transitions between bands is already over 1 at 0.3 eV, the lowest energy that is looked at, so no onset is given. A clear window, in which it stays under 1 just above the plasmon, is looked for only where the plasmon lies under 5 eV.", "At 633 nm, depending on the polarisation, the reflectance runs from 47 to 55%, a contrast of 8 points.", "The absorption of a small sphere of it in water has no strong, clear peak between 0.5 and 5 eV, but rises to 37 μm² per μm³ by 5 eV. The sphere's plasmon needs ε₁ near −3.5 and a small ε₂.", "From 3.88 eV to 4.80 eV, ε₁ is negative for one polarisation and positive for another, and that is the widest of several such stretches. But to count as hyperbolic it has to be larger in size than ε₂ in both, and no such range is 0.05 eV wide. Within that stretch it comes nearest at 4.12 eV, where ε is −0.37 + 15i at 8° from a and 3.9 + 13i nearly perpendicular to the ab plane."]}, "run_times": {"this_property": ["r²SCAN single point with independent-particle optics (8 atoms, 450 k-points, 225-point k-mesh for the optics, 124 bands, k·p interpolation between the k-points): 2.2 min on 4 vCPUs (AMD EPYC)."]}}